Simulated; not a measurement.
{"what": "Modifying a surface, as before an etch: added HF, on β-Si₃N₄(0001) with 6.0 OH and 6.0 NH per nm²", "coverage": "1 HF molecule in the cell, which is 0.7 per nm², or 1/3 for each (1×1) cell of the unreconstructed face", "series": "The coverage changes, through 1, 2, 4, 6 and 8 in the cell.", "method": "Plane-wave PAW DFT in our DFT code, with a smooth cutoff centred on 570 eV, a Γ-centred 2×2 mesh, a dipole correction, and Gaussian smearing of 0.02 eV, extrapolated to zero. Slabs and gases were relaxed in r²SCAN+rVV10. RPBE, rev-vdW-DF2 and HSE06 are single points on the r²SCAN+rVV10 structures and lattice, and of those only rev-vdW-DF2 has dispersion. The cell keeps the untreated lattice, so a modified layer can be strained. Energies have no zero-point, thermal or spin–orbit terms, and none is a barrier. Each slab's energy had a search for lower electronic states, spin-polarised ones included (a lighter one in HSE06). Each gas is the lowest of a few shapes, in each functional's own lowest spin, which needn't be the measured ground state.", "starting_surface": "H₃₆N₆₀O₉Si₄₅, over 149.9 Å². The slab was cut from the bulk crystal, with five atomic planes. Its lowest layers are held at the bulk's places, and their cut bonds are capped with H. Its top was annealed with the learned potential PET-MAD-S 1.6, and r²SCAN+rVV10 then chose among several forms. The crystal's own narrow channels run straight through the slab, to its held back. Its lowest empty level lies at its back.", "search": "Basin hopping with short anneals, on the learned potentials PET-MAD-XS and PET-MAD-S (1.6), which have no spin, tried 3,878 structures, with the added atoms on the surface, in its bonds and beneath it. The lowest structures at a neighbouring coverage (after a further search) and with other added elements were also tried here, first on a learned potential. The surface's own atoms could move, but none was added or lost. A structure didn't count if a molecule had come off (but for a hydride that hydrogen bonds hold), if two like added atoms had bonded, if one lay among the held atoms, or if it stood over 6 Å above the starting top. DFT calculated 16 of them and relaxed 13, with PET-MAD-S choosing the optimiser's steps. The lowest in this cell needn't be the real surface's form, nor one that it can reach.", "known_errors": "This surface's values haven't been checked against measurements. On elemental metals, r²SCAN+rVV10 overbound 14 measured adatoms by a mean 12% of their bonds (0.41 eV), and RPBE erred by 5%. Against nine measured enthalpies of reactions among main-group gases, the bare electronic energies were off by a mean 2% (0.16 eV) in r²SCAN+rVV10, 8% in RPBE, 5% in rev-vdW-DF2 and 2% in HSE06. Against four of tungsten's fluorides, which also lack spin–orbit coupling, r²SCAN+rVV10 overbound by a mean 7% (0.9 eV). Removal energies haven't been checked against measurements, and aren't etch rates. They can jump by several eV between coverages, with how well the hole heals. Of about 1,600 whose remaining atoms another calculation also reached, a fifth were over 10% lower with the rest in its lowest known form. RPBE's removal energies can be far below the others'. In one test each on Si, TiN and HfO₂, relaxing the slabs in RPBE at its own volume raised them by 1, 5 and 19% (up to 0.65 eV), which closed under a fifth of that difference. A second search, twice as hard and from another seed, ended over 0.05 eV a cell above or below the first in 3 of 78 plain overlayers, and in 33 of 76 rebuilt layers. Those 33 differed by a median 3% of the mean reaction energy (0.04 eV), and four by over 10%. On the same structures and one k-point, VASP differed from our DFT code by a mean 0.7% in both 173 reaction energies (0.01 eV) and 100 removal energies (0.03 eV).", "lowest_structure_in_r²SCAN+rVV10": "The added atoms lie on the surface, and break none of its back bonds. Still whole: 0 of the 1 HF. Formed, and still on the surface: 1 H₂O.", "reaction_energies_eV (negative is downhill)": [{"reaction": "HF(g) → HF(surface, split or whole)", "mean_from_the_starting_surface": {"r²SCAN+rVV10": -1.01, "RPBE": -0.7, "rev-vdW-DF2": -0.91, "HSE06": -0.85}, "methods_on_its_sign": "they agree, but in r²SCAN+rVV10 the starting surface's own lower form could account for its being downhill"}], "taking_off_an_atom": {"about": "The energy to take one atom of the surface into the gas, alone or with ligands from within 5 Å. PET-MAD-S ranked up to 12 unlike atoms that have enough within that reach, mostly with only their own and the nearest others, and DFT relaxed what the easiest of those left behind. That had no further search, so each value is an upper bound on its reaction's energy in this cell. A lone atom was taken from a modified site. Bonds and moves are net changes, since a like atom can drop into the hole. Only these products were tried.", "from_this_surface": [{"leaves_as": "NH₃(g)", "its_unpaired_electrons_in_r²SCAN+rVV10": 0, "energy_eV": {"r²SCAN+rVV10": 4.93, "RPBE": 3.65, "rev-vdW-DF2": 4.47, "HSE06": 4.59}, "methods_on_the_sign": "they agree", "bonds_cut": {"Si–N": 2, "O–H": 2}, "net_bonds_gained_by_the_rest": {"Si–O": 1, "Si–N": 1}, "its_ligands": "It had 1 of its 3 ligands, and took 2 from other atoms.", "atoms_tried": 12, "largest_move_of_the_rest_Å": 1.48}]}, "the_modified_layer": {"about": "All in r²SCAN+rVV10, as means over each group. For the surface's own atoms, two numbers are the values before and after the modification. Bonds are judged by distance. A back bond joins two of the starting surface's atoms, other than H and terminal groups, and counts as broken once it's 25% longer or another atom has gone into it. ICOHP (more negative for a stronger covalent bond, and not a bond energy) and the bond order ICOBI come from our DFT code's own, still provisional projection, and compare only between bonds of the same elements. Bader's charges are left out where their basins are in doubt. Löwdin's depend on the projection, and show only trends.", "added_atoms": [{"atoms": "1 F, bonded to 1 Si", "height_over_those_Å": 1.27, "Bader_charge_e": -0.88, "Löwdin_charge_e": -0.48, "F–Si": {"length_Å": 1.595, "ICOHP_eV": -8.75, "ICOBI": 0.64}}, {"atoms": "1 H, bonded to 1 O", "height_over_those_Å": -0.28, "Bader_charge_e": 0.64, "Löwdin_charge_e": 0.41, "H–O": {"length_Å": 0.982, "ICOHP_eV": -9.26, "ICOBI": 0.74}}], "lowest_and_highest_added_atom_over_the_starting_top_Å": [-0.08, 1.0], "mean_distance_to_the_nearest_like_added_atom_Å": {"H": 13.16, "F": 13.16}, "the_surface's_atoms": [{"atoms": "1 O, bonded to 1 H of the added atoms", "rise_Å": 1.27, "Bader_charge_e": [-1.46, -1.21], "change_of_Löwdin_charge_e": 0.07}, {"atoms": "1 Si, bonded to 1 F of the added atoms", "rise_Å": -0.04, "Bader_charge_e": [3.25, 3.27], "change_of_Löwdin_charge_e": 0.07, "back_bonds_an_atom": {"before": 3.0, "kept": 3.0}, "kept_back_bonds": {"to": "N", "length_Å": [1.724, 1.711], "ICOHP_eV": [-8.18, -8.38], "ICOBI": [0.781, 0.804]}}], "broken_back_bonds_in_the_cell": 0, "held_by_hydrogen_bonds_alone": {"H₂O": 1}}, "levels_eV": {"about": "The edges are the highest filled and lowest empty levels on the mesh, from the vacuum over the top face. The whole slab's are often states of its untreated back, so the upper half's take only levels with a third or more of their weight above about the starting slab's middle, and can jump by 1 eV or more as a level crosses that share. They are a thin slab's, which may be surface states, and aren't the bulk's ionisation energy or electron affinity.", "edges": {"r²SCAN+rVV10": {"before": {"whole_slab": [-6.61, -1.92], "upper_half": [-6.83, -1.44]}, "after": {"whole_slab": [-5.95, -1.27], "upper_half": [-6.1, -0.97]}}, "HSE06": {"before": {"whole_slab": [-7.24, -2.17], "upper_half": [-7.47, -1.27]}, "after": {"whole_slab": [-6.58, -1.51], "upper_half": [-6.74, -0.96]}}}, "rise_of_the_vacuum_level_over_the_held_atoms'_potential": {"r²SCAN+rVV10": -0.65, "RPBE": -0.63, "rev-vdW-DF2": -0.65, "HSE06": -0.66}}, "other_structures": {"others_that_r²SCAN+rVV10_relaxed_to_within_0.01_to_0.2_eV_a_cell": 5, "some_with_other_sites_or_bonds (which needn't be the next lowest)": [{"r²SCAN+rVV10_energy_above_this_one_eV_a_cell": 0.44, "added_atoms": "1 F bonded to 1 H; 1 H bonded to 1 F. Broken bonds of the surface's own: 0."}, {"r²SCAN+rVV10_energy_above_this_one_eV_a_cell": 0.62, "added_atoms": "1 F bonded to 1 Si; 1 H bonded to 1 N. Broken bonds of the surface's own: 1."}]}, "structure": {"about": "Relaxed in r²SCAN+rVV10, in Cartesian Å, and without its 81 deepest atoms.", "cell": [[13.158, 0.0, 0.0], [-6.579, 11.395, 0.0], [0.0, 0.0, 28.0]], "added": ["H 6.85 10.45 11.32", "F 0.20 5.12 10.24"], "others": ["H -6.39 11.39 12.56", "O -6.40 11.38 11.60", "H 1.50 0.85 10.79", "H 11.78 0.77 10.77", "O 10.94 1.04 10.36", "O -2.25 8.67 10.35", "O 8.60 5.18 10.35", "O 2.12 1.45 10.34", "H -1.31 8.93 10.32", "O 6.77 1.32 10.32", "O 4.36 4.90 10.32", "O 2.07 8.98 10.31", "O 6.70 9.00 10.29", "H 8.41 4.24 10.27", "H 6.04 1.95 10.24", "H 5.28 5.20 10.24", "H 1.86 8.03 10.24", "H 5.88 9.47 9.98", "H -2.07 5.73 9.78", "H -0.59 2.75 9.78", "H -3.80 10.45 9.73", "H 9.52 2.68 9.66", "H -0.49 10.70 9.65", "H 4.13 1.82 9.64", "H 6.11 6.92 9.63", "H 2.94 6.42 9.63", "H 4.00 9.39 9.58", "N 8.77 7.60 9.16", "N 2.20 11.39 9.13", "N 2.22 3.81 9.11", "Si 8.13 6.01 9.03", "Si 10.48 0.21 9.03", "Si -2.69 7.83 9.02", "Si 1.56 2.22 9.02", "Si 7.74 1.35 9.01", "Si 3.91 4.02 9.01", "Si 1.53 9.81 9.01", "Si 7.74 8.96 9.00", "N 4.56 10.01 8.99", "N 2.16 6.53 8.98", "N 4.59 2.45 8.98", "Si 1.16 5.14 8.98", "N 8.77 2.73 8.97", "N -0.17 10.01 8.97", "N 6.42 6.22 8.96", "N -0.13 2.39 8.95", "N -1.99 6.28 8.94", "N -4.43 10.33 8.94", "N 4.38 7.59 7.67", "N -2.18 3.79 7.66", "N 4.39 0.00 7.66", "Si -1.15 2.39 7.57", "Si -1.50 5.39 7.57", "Si 9.26 3.60 7.57", "Si 5.08 1.59 7.57", "Si -1.17 10.00 7.57", "Si 2.65 7.40 7.56", "Si -3.91 11.21 7.56", "N 10.99 0.99 7.56", "Si 5.42 6.20 7.56", "N 8.53 5.17 7.55", "N 6.80 1.43 7.55", "Si 5.07 9.17 7.55", "N 1.94 8.97 7.55", "N -2.19 8.61 7.55", "N 4.43 4.79 7.55", "N 1.98 1.40 7.54", "N 6.79 9.01 7.54", "N 0.22 5.20 7.54"]}, "run_times": ["r²SCAN+rVV10 relaxation of the starting surface in our DFT code, with other functionals' single points (150 atoms): 835 s on 16 vCPUs (AMD EPYC).", "r²SCAN+rVV10 relaxations of a gas in our DFT code, with other functionals' single points, 2 runs (2 to 4 atoms): 56 to 1,851 s each on 8 vCPUs (AMD EPYC).", "relaxations with the treatment undone, on the learned potential PET-MAD-S (1.6): 33 s on 16 vCPUs (Intel Xeon 6975P-C).", "HSE06 single points in our DFT code, from r²SCAN+rVV10's states, 2 runs (150 to 152 atoms): 35 to 58 s each on one H100.", "basin hopping on the learned potentials PET-MAD-XS and PET-MAD-S (1.6), 3 runs (152 atoms): 1,991 to 3,440 s each on 16 vCPUs (AMD EPYC).", "r²SCAN+rVV10 relaxations of a coverage's candidates in our DFT code, with other functionals' single points (152 atoms): 4,625 s on 16 vCPUs (Intel Xeon).", "relaxations with a learned potential, and not DFT, 2 runs (152 atoms): 2 to 5 s each on one shared H100.", "r²SCAN+rVV10 relaxations of the surfaces that products leave behind, in our DFT code, with other functionals' single points (148 atoms): 692 s on 16 vCPUs (Intel Xeon)."]}